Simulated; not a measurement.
{"material": "amorphous Si₀.₈Ga₀.₂O₁.₉ on Ge", "family": "amorphous insulators on silicon, germanium and other cubic channels", "design": {"channel": "Ge", "host": "Si", "guest": "Ga", "share": 0.2, "nitrogen": 0}, "what": "one cell of amorphous Si₀.₈Ga₀.₂O₁.₉", "formula": "Ga8O76Si32", "method": "Quenched from the melt with the learned potential PET-MAD, which also gave the vibrations, and relaxed with its cell in r²SCAN (our DFT code). The gap with vibrations is from one snapshot, so its difference from the gap at rest is noisy. A gap is at Γ. It passes over one filled level for every 20 anions, and up to as many empty ones that are spread over fewer than ten atoms. The optical permittivity is from r²SCAN in VASP.", "check_against_measurements": {"summary": "This method failed its check, against internal photoemission from one group on 12 channels and photoemission from seven groups on silicon. Between channels, a change in the insulator's conduction edge over the channel's valence edge was 0.68 eV off (root mean square), where 0.5 was allowed and predicting no change gives 0.70. A change of insulator was 0.69 eV off for electrons, against 0.64, and 0.87 for holes, against 0.92. Without silica, both were about twice as far off as predicting no change. Against internal photoemission, the conduction edges of insulators other than silica lay 0.5 eV too low on silicon, on average, and 0.5 eV too high on germanium. Barriers for holes were 0.7 eV too high on average, and Al₂O₃'s and HfO₂'s on silicon 0.9 to 2.3 eV too high. Nine of the alloy channels weren't compared, SiGe among them. The channel's gap, which the barrier for electrons subtracts, is unchecked, as are the density, the permittivity and the bonds.", "properties": {}}, "caveats": ["By our own rule, a cell is partly crystallised if its cations' strongest Bragg peak is over half a perfect crystal's. Glassy ones have 0.15 to 0.4 of it, and some lie between.", "The hybrid's gaps of these glasses can miss those of real films by about 2 eV either way. Silica's is 9.9 eV against a measured 8.9 (Afanas'ev and Stesmans, 2000)."], "quench_ps": 13.8, "partly_crystallised": false, "density_g_cm3": 2.584, "optical_permittivity_zz": 2.218, "gap_ev": {"r2scan": 4.458, "hse06": 5.68, "dielectric_dependent_pbe0": 8.612, "dielectric_dependent_pbe0_with_vibrations": 8.118}, "cations": {"Ga": {"anions_around": 4.125, "median_bond_angstrom": 1.822}, "Si": {"anions_around": 4.0, "median_bond_angstrom": 1.623}}, "largest_force_left_ev_angstrom": 0.057, "structure_from_learned_potential": {"lattice_angstrom": [[11.957, 0.0, 0.0], [0.0, 11.957, 0.0], [0.0, 0.0, 11.957]], "sites_fractional": [["O", 0.7076, 0.1123, 0.677], ["Si", 0.8307, 0.3018, 0.822], ["O", 0.3574, 0.0051, 0.5994], ["Si", 0.0558, 0.2303, 0.8915], ["Si", 0.2675, 0.8007, 0.2477], ["O", 0.3089, 0.4569, 0.008], ["O", 0.566, 0.5891, 0.6558], ["Si", 0.5076, 0.3291, 0.3484], ["Ga", 0.339, 0.8715, 0.9712], ["O", 0.1336, 0.3368, 0.9288], ["O", 0.9318, 0.0882, 0.6223], ["O", 0.9393, 0.6161, 0.0998], ["O", 0.2295, 0.5957, 0.3979], ["O", 0.3196, 0.7078, 0.9603], ["Si", 0.2627, 0.3361, 0.9639], ["O", 0.8349, 0.5208, 0.2754], ["O", 0.8043, 0.8862, 0.7951], ["Si", 0.7122, 0.1969, 0.3702], ["O", 0.1064, 0.1267, 0.9606], ["O", 0.2279, 0.9493, 0.9066], ["O", 0.245, 0.4729, 0.2083], ["Si", 0.274, 0.2919, 0.4031], ["O", 0.6886, 0.7617, 0.5715], ["Si", 0.5691, 0.5864, 0.1476], ["O", 0.1518, 0.0997, 0.1911], ["O", 0.8334, 0.4366, 0.8166], ["Si", 0.6834, 0.6292, 0.5989], ["Ga", 0.3548, 0.8629, 0.6418], ["O", 0.0684, 0.2177, 0.7585], ["Si", 0.173, 0.5021, 0.3193], ["O", 0.363, 0.7822, 0.3456], ["Ga", 0.732, 0.4227, 0.237], ["Si", 0.3973, 0.7261, 0.4607], ["O", 0.7685, 0.6499, 0.9571], ["O", 0.2005, 0.4681, 0.6156], ["Si", 0.6478, 0.1404, 0.7974], ["O", 0.2858, 0.2592, 0.077], ["O", 0.3954, 0.3541, 0.4211], ["O", 0.4757, 0.8146, 0.5402], ["O", 0.1702, 0.8765, 0.2948], ["Si", 0.2846, 0.119, 0.5977], ["O", 0.7068, 0.0773, 0.3084], ["Si", 0.8166, 0.1629, 0.6136], ["O", 0.6488, 0.4804, 0.1251], ["Si", 0.2674, 0.1598, 0.1771], ["O", 0.3432, 0.2191, 0.6702], ["Si", 0.8711, 0.7082, 0.0261], ["Si", 0.9361, 0.599, 0.2374], ["O", 0.0006, 0.8101, 0.7286], ["O", 0.3792, 0.5861, 0.7778], ["O", 0.8249, 0.8034, 0.1106], ["O", 0.5819, 0.2305, 0.4014], ["Si", 0.5858, 0.5741, 0.3871], ["Si", 0.4432, 0.9659, 0.1465], ["O", 0.3439, 0.8676, 0.152], ["O", 0.9251, 0.259, 0.9103], ["O", 0.0569, 0.253, 0.5469], ["O", 0.7157, 0.2404, 0.8603], ["O", 0.7614, 0.2851, 0.2821], ["Si", 0.9327, 0.8619, 0.8322], ["O", 0.4376, 0.5471, 0.1489], ["O", 0.1599, 0.076, 0.6319], ["O", 0.1727, 0.3852, 0.3986], ["O", 0.9434, 0.7711, 0.9318], ["O", 0.6203, 0.791, 0.8662], ["O", 0.6016, 0.915, 0.686], ["O", 0.0489, 0.5372, 0.2817], ["O", 0.5992, 0.6406, 0.2706], ["O", 0.2276, 0.6926, 0.1787], ["Si", 0.5033, 0.5317, 0.7618], ["Si", 0.0579, 0.6889, 0.7191], ["Si", 0.4245, 0.2754, 0.7628], ["O", 0.588, 0.4418, 0.3536], ["O", 0.4827, 0.3163, 0.2167], ["O", 0.7847, 0.5969, 0.6778], ["O", 0.5429, 0.9477, 0.2368], ["O", 0.3461, 0.2893, 0.8714], ["O", 0.302, 0.7272, 0.5603], ["Ga", 0.1981, 0.6027, 0.5461], ["Si", 0.6384, 0.6736, 0.9333], ["Si", 0.6511, 0.9562, 0.3218], ["Si", 0.8603, 0.836, 0.2392], ["O", 0.47, 0.6144, 0.4449], ["O", 0.9402, 0.4561, 0.6135], ["O", 0.0726, 0.6713, 0.5881], ["O", 0.0824, 0.9204, 0.0632], ["O", 0.3637, 0.8098, 0.7826], ["O", 0.7397, 0.8587, 0.299], ["O", 0.9204, 0.7238, 0.2899], ["O", 0.9367, 0.9448, 0.2532], ["O", 0.2818, 0.2494, 0.2766], ["O", 0.6875, 0.5778, 0.4742], ["O", 0.5796, 0.5682, 0.8686], ["Si", 0.8868, 0.5174, 0.7198], ["Ga", 0.0743, 0.3955, 0.5865], ["Ga", 0.0796, 0.9641, 0.2079], ["Si", 0.6042, 0.8648, 0.5611], ["O", 0.3785, 0.0825, 0.1712], ["O", 0.6478, 0.0222, 0.8648], ["O", 0.5218, 0.1845, 0.7826], ["O", 0.8481, 0.2692, 0.6913], ["O", 0.1796, 0.683, 0.7841], ["O", 0.5765, 0.6838, 0.0541], ["O", 0.483, 0.3983, 0.7407], ["Si", 0.1057, 0.9892, 0.9523], ["Ga", 0.3667, 0.3926, 0.1596], ["O", 0.4658, 0.9468, 0.0138], ["O", 0.9806, 0.5947, 0.7792], ["Ga", 0.3011, 0.5993, 0.0872], ["Si", 0.3073, 0.6907, 0.8222], ["Si", 0.0501, 0.1555, 0.6389], ["Si", 0.6703, 0.9021, 0.8054], ["O", 0.7834, 0.1899, 0.486], ["O", 0.2691, 0.1807, 0.4775], ["O", 0.0003, 0.9735, 0.8656], ["O", 0.6199, 0.9455, 0.4557]]}, "structure_after_r2scan": {"lattice_angstrom": [[11.974, 0.008, -0.448], [0.008, 11.915, 0.333], [-0.448, 0.333, 12.062]], "sites_fractional": [["O", 0.6955, 0.1213, 0.6825], ["Si", 0.8342, 0.2949, 0.8252], ["O", 0.3479, 0.002, 0.6242], ["Si", 0.0691, 0.2356, 0.8734], ["Si", 0.2648, 0.8058, 0.2302], ["O", 0.2987, 0.4731, 0.01], ["O", 0.564, 0.5865, 0.6647], ["Si", 0.5091, 0.3263, 0.3489], ["Ga", 0.3527, 0.8789, 0.9279], ["O", 0.1388, 0.3451, 0.9129], ["O", 0.9224, 0.0913, 0.6415], ["O", 0.9431, 0.618, 0.1118], ["O", 0.2434, 0.5811, 0.4186], ["O", 0.3304, 0.7125, 0.9518], ["Si", 0.2646, 0.3488, 0.9668], ["O", 0.8454, 0.5249, 0.2891], ["O", 0.804, 0.8807, 0.789], ["Si", 0.7133, 0.1938, 0.3706], ["O", 0.134, 0.1263, 0.9263], ["O", 0.2219, 0.9372, 0.8754], ["O", 0.2527, 0.484, 0.2199], ["Si", 0.2829, 0.2777, 0.4058], ["O", 0.6833, 0.7599, 0.5765], ["Si", 0.5688, 0.5986, 0.1533], ["O", 0.1399, 0.1186, 0.1713], ["O", 0.8423, 0.4297, 0.8282], ["Si", 0.6776, 0.6279, 0.6082], ["Ga", 0.3658, 0.853, 0.625], ["O", 0.067, 0.2461, 0.7375], ["Si", 0.1824, 0.495, 0.3262], ["O", 0.3456, 0.7606, 0.3391], ["Ga", 0.7367, 0.4317, 0.2511], ["Si", 0.3514, 0.6731, 0.4417], ["O", 0.7705, 0.6482, 0.9612], ["O", 0.1883, 0.453, 0.6215], ["Si", 0.6478, 0.1374, 0.8048], ["O", 0.2779, 0.2789, 0.0891], ["O", 0.4033, 0.343, 0.423], ["O", 0.4709, 0.8195, 0.5335], ["O", 0.1778, 0.8881, 0.2756], ["Si", 0.2782, 0.1166, 0.6206], ["O", 0.7168, 0.078, 0.3094], ["Si", 0.8058, 0.1657, 0.6234], ["O", 0.6464, 0.4917, 0.1382], ["Si", 0.2639, 0.163, 0.1747], ["O", 0.3312, 0.2137, 0.7004], ["Si", 0.874, 0.7096, 0.0286], ["Si", 0.9427, 0.6052, 0.2483], ["O", 0.9986, 0.8086, 0.7317], ["O", 0.3791, 0.5829, 0.7775], ["O", 0.8255, 0.8052, 0.1024], ["O", 0.5828, 0.2194, 0.3936], ["Si", 0.5795, 0.5694, 0.3939], ["Si", 0.4384, 0.9682, 0.1332], ["O", 0.3564, 0.8611, 0.1503], ["O", 0.9405, 0.2413, 0.9016], ["O", 0.0336, 0.2538, 0.5339], ["O", 0.7253, 0.2304, 0.8682], ["O", 0.7617, 0.2894, 0.2897], ["Si", 0.9339, 0.8595, 0.8301], ["O", 0.4359, 0.5634, 0.1462], ["O", 0.1501, 0.08, 0.6446], ["O", 0.1842, 0.3726, 0.393], ["O", 0.9476, 0.7694, 0.9359], ["O", 0.6187, 0.7871, 0.8568], ["O", 0.6056, 0.9203, 0.6731], ["O", 0.0602, 0.5468, 0.2996], ["O", 0.5947, 0.6437, 0.2793], ["O", 0.2151, 0.7019, 0.1604], ["Si", 0.5035, 0.5292, 0.7687], ["Si", 0.0557, 0.6889, 0.7206], ["Si", 0.422, 0.2752, 0.783], ["O", 0.59, 0.4385, 0.3605], ["O", 0.4761, 0.3249, 0.2177], ["O", 0.7837, 0.597, 0.6908], ["O", 0.5477, 0.9605, 0.2215], ["O", 0.357, 0.3002, 0.8927], ["O", 0.3019, 0.7084, 0.5606], ["Ga", 0.1868, 0.5946, 0.5679], ["Si", 0.639, 0.6728, 0.9363], ["Si", 0.6566, 0.9573, 0.3125], ["Si", 0.8634, 0.8426, 0.2288], ["O", 0.4619, 0.5959, 0.4442], ["O", 0.9348, 0.4592, 0.6276], ["O", 0.065, 0.6733, 0.5904], ["O", 0.1066, 0.9301, 0.0508], ["O", 0.3698, 0.8077, 0.7757], ["O", 0.7466, 0.8646, 0.2853], ["O", 0.9273, 0.7312, 0.2902], ["O", 0.9402, 0.9518, 0.2282], ["O", 0.2929, 0.2169, 0.2924], ["O", 0.6795, 0.5732, 0.4889], ["O", 0.5781, 0.5647, 0.8796], ["Si", 0.8883, 0.516, 0.7317], ["Ga", 0.0579, 0.3809, 0.6079], ["Ga", 0.08, 0.9772, 0.1869], ["Si", 0.5975, 0.8637, 0.5528], ["O", 0.3651, 0.0802, 0.1498], ["O", 0.652, 0.0111, 0.8623], ["O", 0.5218, 0.1843, 0.8032], ["O", 0.8364, 0.2749, 0.6933], ["O", 0.1843, 0.6789, 0.7791], ["O", 0.5827, 0.6923, 0.053], ["O", 0.4807, 0.3964, 0.75], ["Si", 0.1164, 0.9889, 0.9316], ["Ga", 0.3658, 0.4128, 0.1587], ["O", 0.4598, 0.956, 0.0021], ["O", 0.9874, 0.5922, 0.7868], ["Ga", 0.2989, 0.6204, 0.0787], ["Si", 0.3136, 0.6883, 0.8181], ["Si", 0.0401, 0.1585, 0.6334], ["Si", 0.6715, 0.8985, 0.7958], ["O", 0.7791, 0.1871, 0.4927], ["O", 0.2689, 0.1815, 0.4995], ["O", 0.9976, 0.975, 0.8574], ["O", 0.6241, 0.9358, 0.4412]]}, "run_times": ["r²SCAN and HSE06 on the channel's crystal in our DFT code (8 atoms): 44 s on 16 vCPUs (Intel Xeon).", "melt, quench and vibrations of the glass with PET-MAD, 6 runs (116 atoms): 928 to 2,333 s each on 4 vCPUs (AMD EPYC, Intel Xeon).", "r²SCAN relaxation of the glass in our DFT code, 6 runs (116 atoms): 116 to 770 s each on 16 vCPUs (AMD EPYC, Intel Xeon).", "levels of the glass in our DFT code, once with HSE06 and twice with dielectric-dependent PBE0, 6 runs (116 atoms): 387 to 1,150 s each on 16 vCPUs (AMD EPYC, Intel Xeon).", "melt and quench of the insulator on the channel with PET-MAD, 10 runs (249 atoms): 586 to 1,186 s each on 16 vCPUs (Intel Xeon).", "r²SCAN relaxation of the stack in our DFT code, 10 runs (249 atoms): 223 to 527 s each on 16 vCPUs (AMD EPYC, Intel Xeon)."]}